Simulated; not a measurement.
{"formula": "Y5AlSi2", "space_group": "I4/mcm", "property": "Bader charges", "method": {"name": "r²SCAN, with Bader's analysis of the density", "program": "our DFT code", "known_error": "In our tests on over 100 crystals, our DFT code's and VASP's mean charges of an element differed by 0.01 e in the median, and by about 0.3 e at most, in perchlorates, where our DFT code's match a calculation with all the electrons."}, "notes": ["Sites are numbered by element in the order of the structure's list, and are given only where an element's atoms differ by 0.05 e or more.", "A Bader charge is not an oxidation state: in a salt it's usually smaller, and in an alloy it also counts how the atoms share the space.", "Our own script averages the atoms' charges, and gives any maximum of the density on a bond between two like atoms of a non-metal or metalloid to those atoms.", "Electrons between the atoms, as in an electride, count as an atom's unless the density has a maximum there."], "values": {"mean_charges_e": {"Y": 1.38, "Al": -2.58, "Si": -2.14}, "charges_of_unlike_sites_e": {"Y1": 1.44, "Y2": 1.36}, "mean_basin_volumes_Å3": {"Y": 19.4, "Al": 43.6, "Si": 31.4}, "electrons_outside_the_atoms_per_formula_unit": null}, "structure": {"cell": {"a": 7.672, "c": 13.869}, "sites": [["Y", "4c", 0, 0, 0], ["Y", "16l", 0.1685, 0.6685, 0.1407], ["Al", "4a", 0, 0, 0.25], ["Si", "8h", 0.3714, 0.8714, 0]], "relaxed_in": "r²SCAN", "starting_structure": "a calculated one from the Alexandria database"}, "ground_state": {"method": "r²SCAN", "program": "our DFT code", "energy_above_hull_meV_per_atom": 18, "magnetic_order": "antiferromagnetic"}, "notes_on_the_results": {"notes": ["The density has maxima away from the nuclei, whose electrons belong to no atom.", "Some maxima of the density away from the nuclei are so faint that a small change of the density could remove them, so we give no value for the electrons outside the atoms. Summed over a formula unit's atoms, the charges equal the number of those electrons, so the mean charges share that doubt.", "The remaining notes are on the crystal's structure and ground state.", "Each spin is spread over several atoms or lies between them. The spin density's absolute value adds up to 0.77 μB per formula unit, and the moments within atomic spheres, without their signs, to 0.17. The state that counts as parallel spins has a net moment of 0.67 μB per formula unit. DFT often gives a metal weak moments that the real one lacks, so this one's may not be real.", "Another opposed order of its spins, which wasn't relaxed, may lie as low, and would have somewhat different moments and bands."]}, "run_times": {"this_property": ["Our DFT code, r²SCAN single point with Bader charges (16 atoms, 245 k-points, spin-polarised): 4.7 min on 4 vCPUs (Intel Xeon)."]}}